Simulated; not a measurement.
{"formula": "Ta2NiPd6", "space_group": "Fmmm", "property": "orbital make-up of the electronic states", "method": {"name": "r²SCAN, with Löwdin's projections of the states", "program": "our DFT code", "known_error": "In our tests on 61 crystals, our DFT code and VASP agreed within 0.05 eV on a centre and 1 point on a share nine times in ten, but another choice of orbitals often changes a share by 10 to 60% of itself, and typically moves a centre by 0.1 eV, or by 0.3 for an early metal's d and 0.7 for a metal's p."}, "notes": ["Our DFT code projects the states on free atoms' orbitals, made orthogonal by Löwdin's method, and our own script averages over energy, so counts and shares are approximate.", "A shell's centre is the mean energy of the middle 80% of its filled states, over all its element's atoms, and its marks are the means around their 10% and 90% points. Its count includes its share of the bonds, so a formally empty shell has one too.", "Energies are from the Fermi level, and states are counted down to −12 eV, or −17 for Ta 5d. A shell may have gaps between its marks, so its centre is a mean and needn't be a level. Weight in a distant band can pull a mark far out, and the centre too.", "Densities of states are of both spins, and are converged to about 5%, except beside narrow peaks and in dips. Those at the Fermi level are averaged over about 0.1 eV, so beside a steep edge they take in its tail.", "The rest of the states lies in shells that aren't named, such as most elements' outer s, or in no orbital, as between the atoms. Most metals' empty p shells aren't projected on, so their neighbours' counts and shares take in part of that weight.", "These states are calculated without spin–orbit coupling, which would split Ta 5d."], "structure": {"cell": {"a": 3.935, "b": 11.548, "c": 11.927}, "sites": [["Ta", "8i", 0, 0, 0.3514], ["Ni", "4a", 0, 0, 0], ["Pd", "8h", 0, 0.3347, 0], ["Pd", "16m", 0, 0.1551, 0.1684]], "relaxed_in": "r²SCAN", "starting_structure": "a calculated one from the Alexandria database"}, "values": {"filled_shells": {"Ta 5d": {"electrons_per_atom": 3.7, "centre_eV": -3.62, "lower_mark_eV": -5.7, "upper_mark_eV": -0.5}, "Ni 3d": {"electrons_per_atom": 8.8, "centre_eV": -2.16, "lower_mark_eV": -4.2, "upper_mark_eV": -1.1}, "Pd 4d": {"electrons_per_atom": 9.2, "centre_eV": -3.64, "lower_mark_eV": -5.5, "upper_mark_eV": -1.7}}, "states_at_the_fermi_level_per_eV_per_atom": 0.73, "mean_states_per_eV_per_atom_in_ranges_from_the_fermi_level": {"−1.5 to 0 eV": 0.63, "−0.3 to 0 eV": 0.6, "0 to 0.3 eV": 0.7, "0 to 1.5 eV": 0.74}, "shares_at_the_fermi_level_percent": {"Ta 5d": 44, "Pd 4d": 31, "Ni 3d": 9, "the rest": 16}, "states_at_the_fermi_level_per_eV_per_atom_of_its_element": {"Ta 5d": 1.45, "Ni 3d": 0.58, "Pd 4d": 0.34}}, "ground_state": {"method": "r²SCAN", "program": "our DFT code", "energy_above_hull_meV_per_atom": 98, "magnetic_order": "none"}, "notes_on_the_results": {"notes": ["Within 1.5 eV of the Fermi level the density of states, per eV and atom and averaged over about 0.1 eV, is highest (1.16) at the lower end of that range. Within 1.5 eV of the Fermi level it is lowest (0.24) at −0.40 eV."]}, "run_times": {"this_property": ["Our DFT code, r²SCAN single point with density of states (9 atoms, 10×10×10 k-mesh, 19×19×19 k-mesh for the density of states): 2.2 min on 16 vCPUs (Intel Xeon)."]}}